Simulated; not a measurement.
{"formula": "Ba5Ru2O9Cl2", "space_group": "P6_3/mmc", "property": "lattice thermal conductivity", "of": {"temperature_K": 300}, "method": {"name": "the phonons' Boltzmann equation with three-phonon, four-phonon and isotope scattering but none by spins, and wave-like tunnelling between branches, on forces from r²SCAN", "program": "The DFT code, phono3py 4.13 and FourPhonon 1.3, with our own scripts for the force constants", "known_error": "In our test of r²SCAN near 300 K on 44 crystals that are bonded in three dimensions, it lay typically 13% above single crystals' measured values and 50% above polycrystals', and one in ten was off by a factor of 2. None of those was a metal or a magnet, or held hydrogen."}, "notes": ["The conductivity is a mean over directions, for the perfect lattice as it is at 0 K, whether or not that survives to this temperature.", "The force constants were fitted to the forces in 20 randomly displaced supercells, with Born charges found by perturbation theory with PBEsol+U, on the crystal as relaxed in that, with a U of 3.5 eV on Ru.", "The strongest bonds set the cubic forces' share, which says little of a loosely held atom.", "The carriers' medians are weighted by the heat that each mode carries, and that of the free path needn't be the product of the other two. These medians follow whichever modes still carry the heat, so more scattering can raise them.", "Branches are counted from the lowest at each wavevector.", "The phonons' mesh has 147 wavevectors, and a listed mode's share of the heat is that of all its equivalent wavevectors together. The modes nearest Γ also stand for the longer waves that the mesh misses, so their shares, and those of the lowest frequencies, depend on the mesh. The four-phonon rates are sampled at random, so the lifetime and share of a mode that is scattered mostly that way can be far off.", "Tunnelling between branches is in the conductivity, and is left out of the shares of the heat and of the medians.", "An element's sites are numbered in the order in which the structure lists them.", "The heat capacity and the diffusivity too are the vibrations' alone.", "Wavevectors q are in the reciprocal axes of the conventional cell.", "The remaining notes are on the crystal's structure and ground state.", "A non-collinear magnetic order, of which none was calculated, may be lower.", "r²SCAN can choose the wrong magnetic order, or give one to a crystal that really has none."], "caution": "Some of these results are doubtful; see the notes after them.", "structure": {"cell": {"a": 5.833, "c": 25.083}, "sites": [["Ba", "2c", "1/3", "2/3", 0.25], ["Ba", "4f", "1/3", "2/3", 0.0828], ["Ba", "4f", "1/3", "2/3", 0.6709], ["Ru", "4e", 0, 0, 0.1941], ["O", "6h", 0.8491, 0.6982, 0.25], ["O", "12k", 0.1599, 0.3198, 0.1562], ["Cl", "4f", "1/3", "2/3", 0.5458]], "relaxed_in": "r²SCAN", "starting_structure": "a measured one from the Crystallography Open Database"}, "values": {"conductivity_W_per_m_K": 1.1, "conductivity_by_axis_W_per_m_K": {"a": 1.3, "b": 1.3, "c": 0.71}, "isotopically_pure_conductivity_W_per_m_K": 1.1, "conductivity_in_100_nm_grains_W_per_m_K": 0.98, "conductivity_by_axis_within_one_100_nm_grain_W_per_m_K": {"a": 1.2, "b": 1.2, "c": 0.59}, "frequency_below_which_heat_is_carried_in_100_nm_grains_cm-1": {"50%": 45, "90%": 397}, "percent_of_heat_by_the_lowest_three_branches_in_100_nm_grains": 27, "lattice_thermal_diffusivity_mm2_per_s": 0.64, "isochoric_heat_capacity_MJ_per_m3_K": 1.72, "heat_carriers": {"median_free_path_nm": 11, "median_speed_km_per_s": 2.2, "median_lifetime_ps": 5.7, "percent_of_heat_capacity_that_carries_half_the_heat": 0.98}, "frequency_below_which_heat_is_carried_cm-1": {"50%": 44, "90%": 340}, "percent_of_heat_by_frequency_cm-1": {"0 to 100": 70, "100 to 200": 16, "200 to 300": 3, "300 to 400": 3, "400 to 500": 2, "500 to 600": 2, "over 600": 4}, "percent_of_heat_by_branch": {"1": 9, "2": 12, "3": 8, "4": 5, "5": 18, "6": 10, "7 to 108": 38}, "modes_that_carry_the_most_heat": [{"branch": 5, "at": "q = (1/7, 0, 1/3)", "equivalent_wavevectors": 12, "frequency_cm-1": 43, "speed_km_per_s": 3.7, "lifetime_ps": 6.6, "percent_of_heat": 8.7}, {"branch": 2, "at": "q = (1/7, 0, 1/3)", "equivalent_wavevectors": 12, "frequency_cm-1": 25, "speed_km_per_s": 2.4, "lifetime_ps": 11, "percent_of_heat": 5.7}, {"branch": 6, "at": "q = (1/7, 0, 1/3)", "equivalent_wavevectors": 12, "frequency_cm-1": 44, "speed_km_per_s": 3.4, "lifetime_ps": 7.9, "percent_of_heat": 5.1}, {"branch": 5, "at": "q = (1/7, 0, 0)", "equivalent_wavevectors": 6, "frequency_cm-1": 41, "speed_km_per_s": 3.7, "lifetime_ps": 5.8, "percent_of_heat": 4.7}, {"branch": 5, "at": "q = (0, 0, 1/3)", "equivalent_wavevectors": 2, "frequency_cm-1": 20, "speed_km_per_s": 4.2, "lifetime_ps": 30, "percent_of_heat": 4.0}, {"branch": 1, "at": "q = (1/7, 0, 1/3)", "equivalent_wavevectors": 12, "frequency_cm-1": 22, "speed_km_per_s": 2.2, "lifetime_ps": 8.2, "percent_of_heat": 3.9}, {"branch": 2, "at": "q = (1/7, 0, 0)", "equivalent_wavevectors": 6, "frequency_cm-1": 24, "speed_km_per_s": 2.4, "lifetime_ps": 11, "percent_of_heat": 3.6}, {"branch": 6, "at": "q = (1/7, 0, 0)", "equivalent_wavevectors": 6, "frequency_cm-1": 43, "speed_km_per_s": 3.7, "lifetime_ps": 7.9, "percent_of_heat": 3.0}], "heat_capacity_weighted_anharmonic_linewidth_percent_of_frequency": 3.7, "that_linewidth_without_four_phonon_scattering_percent": 2.1, "cubic_forces_at_classical_thermal_displacements_percent_of_harmonic": 17, "four_phonon_percent_of_heat_carrying_phonons_scattering": 18, "tunnelling_percent_of_conductivity": 18}, "ground_state": {"method": "r²SCAN", "program": "dft", "energy_above_hull_meV_per_atom": 0, "magnetic_order": "antiferromagnetic"}, "notes_on_the_results": {"notes": ["The forces are those of the antiferromagnetic state that was calculated, at 0 K. Its spins then have less symmetry than the crystal, so the fit averages the force constants over their domains, and misses the harmonic forces by 0.1%. Heat that the spins carry is left out, and so is their scattering of phonons. That scattering would lower the lattice's part, above all where the spins are disordered. In our test at 300 K, MnF₂, MnO and MnTe, and NiO and Fe₂O₃ with a U, came out at 0.7 to 1.4 times their measured conductivities, but Cr₂O₃ at 3.4 times.", "The conductivity would be 26% higher without four-phonon scattering, and 1% lower in the relaxation-time approximation.", "Our own correction for the longest sound waves, which phono3py's mesh samples poorly, gives 10% of the conductivity.", "The grains' walls are taken to scatter every phonon. The conductivity in grains includes 0.21 W/(m K) of tunnelling, which was calculated again with the walls' scattering added to the modes' widths. The values by axis within one grain include tunnelling.", "Tunnelling isn't calculated again for the mean values without four-phonon scattering and with one isotope of each element, but is held at 0.20 W/(m K).", "By the fitted force constants, the lowest optical mode at Γ is 15 cm⁻¹, moving the atoms mostly perpendicular to c, with 65% of its kinetic energy on Ba (27% on Ba3 and 23% on Ba2), 20% on Ru and 14% on O; and the lowest mode of the waves that double the cell, at A, is 10 cm⁻¹, moving the atoms mostly perpendicular to c, with 63% of its kinetic energy on Ba (26% on Ba3 and 24% on Ba2), 19% on Ru and 13% on O. Under 40 cm⁻¹ the fit can be off by tens of cm⁻¹, and can hide a weak instability. A mode can be low because its atoms are heavy, so these shares needn't show which atom is held most loosely.", "In its harmonic spectrum, by frozen waves, a mode at Γ or on the zone's boundary is too soft, beside the calculation's noise, to be sure of its frequency or that it's real.", "The remaining notes are on the crystal's structure and ground state.", "Without a U, the gap in r²SCAN of a compound with moments on an open d shell can be several times too narrow.", "The ground state leaves out spin–orbit coupling, which is strong on Ru, and can change or remove the moments, and with them the order and any gap."]}, "run_times": {"this_property": ["Drawing of randomly displaced supercells: 5 s on 4 vCPUs (AMD EPYC).", "r²SCAN single point, 20 runs (spin-polarised): from 2.4 min (216 atoms, 3 k-points) to 6.2 min (288 atoms, 4 k-points) on 16 vCPUs (AMD EPYC), summing to 91 min.", "r²SCAN single point, 4 runs (360 atoms, 4 k-points, spin-polarised): 5.7 to 7.6 min each on 32 vCPUs (Intel Xeon), summing to 28 min.", "PBEsol+U single point, 2 runs (72 atoms, spin-polarised): 19 s (8 k-points) and 42 s (30 k-points) on 16 vCPUs (AMD EPYC).", "PBEsol+U relaxation (72 atoms, 8 k-points, spin-polarised, 6 steps): 68 s on 16 vCPUs (AMD EPYC).", "PBEsol+U single point with band energies, 5 runs (72 atoms, 30 k-points, spin-polarised): from 66 s (bands at 12 k-points) to 1.9 min (bands at 35 k-points) on 16 vCPUs (AMD EPYC), summing to 7.2 min.", "PBEsol+U DFPT permittivity and Born charges with their ground state (72 atoms, 12 k-points, further k-points of its own for the field's response, spin-polarised): 3.5 min on 16 vCPUs (AMD EPYC).", "phono3py and FourPhonon, phonon Boltzmann transport with three-phonon scattering and randomly sampled four-phonon processes, after a fit of force constants to given forces (36 atoms, 147 three-phonon q-points): 8.3 min on 16 vCPUs (AMD EPYC).", "Together these used 44 vCPU-hours."]}}